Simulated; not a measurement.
{"formula": "NiZnGa", "space_group": "Amm2", "property": "relaxed structure and formation energy", "method": {"name": "r²SCAN", "program": "dft", "known_error": "On alloys and other crystals with few anions or none in our tests, it missed measured formation enthalpies by 0.05 eV per atom and volumes by 1.5% on average. Its competing phases and elements may have used any of our builds. Put on one zero, their energies agreed within 0.13 meV per atom in nine of ten, but about one magnetic run in fifty ended in another state."}, "notes": ["A learned potential took the relaxation's first steps, and DFT finished it. No distortion of lower symmetry was looked for, except any that an order of spins or orbitals brings, so the crystal may be unstable against one.", "The hull is built from a list of measured and predicted phases of these elements, in the same method. Most of those were relaxed by a learned potential and then loosely by DFT, which in a few left the potential's cell as it was.", "In our tests the cohesive energies of 22 transition metals missed by 0.4 eV per atom on average, and a compound carries its elements' errors in proportion.", "The states at the Fermi level are averaged over about 0.1 eV.", "A label such as Zn1 counts that element's sites, in the structure's order.", "The formation energy is relative to ferromagnetic fcc Ni, hcp Zn and α-Ga."], "structure": {"cell": {"a": 4.139, "b": 5.159, "c": 8.287}, "sites": [["Ni", "4d", 0, 0.2458, 0], ["Zn", "2a", 0, 0, 0.2532], ["Zn", "2b", 0.5, 0, 0.4858], ["Ga", "2a", 0, 0, 0.7462], ["Ga", "2b", 0.5, 0, 0.0108]], "relaxed_in": "r²SCAN", "before_relaxation": {"source": "a calculated one from the Alexandria database", "space_group": "Amm2", "cell": {"a": 4.191, "b": 5.241, "c": 8.395}, "sites": [["Ni", "4d", 0, 0.2449, 0], ["Zn", "2a", 0, 0, 0.2535], ["Zn", "2b", 0.5, 0, 0.4842], ["Ga", "2a", 0, 0, 0.7459], ["Ga", "2b", 0.5, 0, 0.0117]]}}, "values": {"formation_energy_eV_per_atom": -0.285, "energy_above_hull_meV_per_atom": 45, "cohesive_energy_eV_per_atom": 3.27, "band_gap_eV": 0.0, "states_at_fermi_level_per_eV_per_atom": 0.39, "unenhanced_sommerfeld_coefficient_mJ_per_K2_per_mol_of_atoms": 0.91, "density_g_per_cm3": 7.27, "volume_Å3_per_atom": 14.75, "magnetic_order": "none", "dimensions_of_bonding": 3, "is_polar": true, "nearest_neighbours_Å": {"Ni–Ga": 2.43, "Ni–Zn": 2.43}, "neighbours": {"Ni": "4 Ga (3 at 2.43 and 1 at 2.46 Å), 4 Zn (1 at 2.43 and 3 at 2.45 Å) and 2 Ni at 2.54 and 2.62 Å", "Zn1": "4 Ni (2 at 2.43 and 2 at 2.45 Å), 4 Ga (2 at 2.58 and 2 at 2.88 Å) and 2 Zn at 2.83 Å", "Zn2": "4 Ni at 2.45 Å, 4 Ga (2 at 2.59 and 2 at 2.99 Å) and 2 Zn at 2.83 Å", "Ga1": "4 Ni (2 at 2.43 and 2 at 2.46 Å), 4 Zn (2 at 2.58 and 2 at 2.99 Å) and 2 Ga at 3.02 Å", "Ga2": "4 Ni at 2.43 Å, 4 Zn (2 at 2.59 and 2 at 2.88 Å) and 2 Ga at 3.02 Å"}, "lowest_mixture_of_other_formulas": [{"formula": "Ni2Ga3", "space_group": "P-3m1", "share_of_atoms": 0.48, "formation_energy_eV_per_atom": -0.426, "structure_is_from": "the Materials Project"}, {"formula": "Ni16Zn53", "space_group": "Cmce", "share_of_atoms": 0.414, "formation_energy_eV_per_atom": -0.201, "structure_is_from": "the Materials Project"}, {"formula": "Ni3ZnGa3", "space_group": "Ia-3d", "share_of_atoms": 0.105, "formation_energy_eV_per_atom": -0.393, "structure_is_from": "the Materials Project"}], "energy_above_that_mixture_meV_per_atom": 45}, "notes_on_the_results": {"notes": ["Another structure of this formula, one from Alexandria in space group P4_2/mmc, lies 2 meV per atom below the crystal, which counts as a tie, and has nearly the same volume.", "No lower state came from starting with parallel spins."]}, "run_times": {"relaxation_and_ground_state": ["The learned potential PET-OMat, first guess at the structure, which DFT may not use (6 atoms): 11 s on 4 vCPUs (AMD EPYC).", "r²SCAN single point, 5 runs (6 atoms): from 8 s (360 k-points, light settings) to 22 s (360 k-points, spin-polarised, light settings) on 4 vCPUs, summing to 78 s.", "r²SCAN relaxation (6 atoms, 420 k-points, 6 steps): 32 s on 4 vCPUs (Intel Xeon).", "r²SCAN relaxation (6 atoms, 1,000 k-points, 5 steps): 13 s on 16 vCPUs (AMD EPYC).", "r²SCAN single point with band energies (6 atoms, 504 k-points, bands at 368 k-points): 12 s on 16 vCPUs (AMD EPYC).", "Together these used 15 vCPU-minutes."]}}